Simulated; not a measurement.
{"defect": "N in place of O", "place": "9.1 Å from the electrode's outer plane at interface 1, in the monoclinic HfO₂", "stack": "monoclinic HfO₂(001) between TaC(001) electrodes", "series": ["N in place of O, in a stack of monoclinic HfO₂(001) between TaC(001) electrodes, by its depth", "Impurities in place of O in the middle of the oxide, in a stack of monoclinic HfO₂(001) between TaC(001) electrodes, by the element", "N in place of O in the middle of the oxide, for monoclinic HfO₂ between electrodes, by the electrode"], "model": "The clean cell has 310 atoms and an area of 132 Å², with sides of 11.5 and 11.6 Å. It repeats the electrode and the oxide with no vacuum, so it's a shorted capacitor with two interfaces, whose outer planes of metal are 19.3 Å apart. The electrode is 5 atomic planes of rock-salt TaC(001). It's strained by +1.8% and +0.5% in the plane, to fit the oxide, which has r²SCAN's lattice. The oxide has its exact formula, with no further oxygen for the electrode. From interface 1 to 2, its planes of 10 cations have 13, 17, 20, 20, 20, 18 and 12 O atoms before, between and after them. The electrode has drawn O outwards, so that the oxide's outer layers are rebuilt and have O vacancies of their own. The learned potential PET-MAD annealed its faces from 2200 K, with springs that kept the electrode whole and the layers from mixing. r²SCAN took the lowest of 2 such stacks, tried 14 local disturbances on it (none of the last round lowered it by over 0.06 eV), and relaxed its atoms and period. It is one model, and a real interface has many structures. ", "method": "Plane-wave PAW DFT, with waves that fade out about a cutoff of 510 eV and end at 561, a shifted 2×2×1 k-mesh and 0.2 eV of Gaussian smearing, extrapolated to none. The meta-GGA r²SCAN and the screened hybrid HSE06 each relaxed all the atoms, and the meta-GGA LAK is a single point on r²SCAN's structures. Each functional's last run had a search for lower electronic states, and a free spin unless a note says otherwise. A hybrid gives the oxide the widest gap of these, and is the least suited to the metal. The learned potential PET-MAD relaxed 13 starts at this site. r²SCAN relaxed 2 of the resulting forms, and then the lowest with its ions moved as for a higher and a lower charge. HSE06 began from r²SCAN's lowest, from any near rival of another charge, and with those moves if a level lay near the Fermi level. Before r²SCAN's lowest form was chosen, another learned potential relaxed 64 distortions of the best so far, which gave no new form to try. The lattice is the clean stack's. Every formation energy includes r²SCAN's step to a 4×4×1 mesh, which is +0.01 eV. The oxide's band edges are its bulk's in the same functional, lined up by the potential at its inner atoms. The cell is neutral, so any charge on the defect comes from the electrodes, whose Fermi level sets it. Every value is for this cell's 7.5 × 10¹³ defects per cm², with no correction to a lone defect. Inside the oxide that density favours smaller charges, lowers a positive defect's levels and raises a negative one's. No value has vibrations or temperature.", "known_errors": "Against 10 measured barriers for electrons, in stacks with stoichiometric interfaces, HSE06 was 1.34 eV off on average (42% of their size), mostly too low. That failed our check, as it did no better between like cases than predicting no change. Against 8 measured barriers for electrons, in stacks with oxidised interfaces, HSE06 was 0.80 eV off on average (25% of their size), mostly too low. That failed our check, as it did no better between like cases than predicting no change. A defect's shift of the barrier had the measured sign in 9 of 9 cases in HSE06, as a median over sites, though 7 of those medians were under 0.1 eV. No formation energy or size of a shift was checked. Where this model's barriers differ from a real gate's, a defect inside the oxide can take another charge there, and its energy differs by about its charge times that. In r²SCAN, doubling the cell's area (at one k-point) lowered the formation energies of charged defects inside the oxide by 0.07 to 0.21 eV in HfO₂ (four cases, averaging 3.5% of their mean size) and by 0.4 to 0.5 eV in SiO₂ (three, 23%). It moved two in amorphous Al₂O₃ by −0.1 and +0.7 eV, the second of which had rebuilt the small cell's glass, and two at an interface by up to 0.06 eV. A harder search, from other random starts, agreed within 0.02 eV in 22 of 23 sampled cases, and lowered one O vacancy in a glass by 1.4 eV (23%). Both used only PET-MAD. Further starts from another learned potential lowered 5 of 50 cases by over 0.1 eV, by a median of 0.4 eV (19%) and up to 4.8, and the method says whether this case had those. No search annealed, so a lower form can still be missed, above all in a glass.", "conventions": "A formation energy exchanges atoms with N₂ molecules and O₂ molecules. Edges and peaks count from the Fermi level, and the near atoms' places from the defect, with z rising through the oxide from interface 1 to 2. The barrier runs from the Fermi level to the oxide's conduction edge, and HSE06's is for its own relaxed stack. The bands' shift fades towards a far electrode because the two are shorted. A peak is one in the density of Kohn–Sham states on the oxide's atoms near the defect, between −5 and +2.8 eV, and isn't a charge transition level. An orbital of both spins that lay wholly on those atoms would count as two states. The defect's charge state counts from the clean site, and is inferred from the count of electrons, the spin and the electrode's gain of Bader electrons, where those agree. Other charge states are given if they were found within 0.7 eV in r²SCAN, or 0.35 in HSE06. The electrode's gain is a tenth to four fifths of the charge, since the oxide's polarisation offsets part of it, and its outer layer can take part.", "the_site_in_the_clean_stack_in_r²SCAN": [{"atom": "O214", "bonds_angstrom": ["Hf 2.03", "Hf 2.06", "Hf 2.13"], "bader_charge": -1.34}], "formation_energy_eV": {"HSE06": 3.01, "LAK": 2.9, "r²SCAN": 2.97}, "inferred_charge_state": {"HSE06": "−1", "LAK": "−1", "r²SCAN": "−1"}, "agreement_of_the_functionals": {"formation_energy": "the same sign in all, with a spread of 0.11 eV, or 4% of its mean size"}, "relaxed_structure": {"HSE06": {"bonds_angstrom": {"N311": {"Hf204": 1.99, "Hf208": 2.01, "Hf234": 2.05}}, "largest_move_of_a_host_atom_angstrom": {"within 5 Å": 0.19, "beyond": 0.09}, "near_atoms_angstrom": {"N311": [0.0, 0.0, 0.0], "Hf204": [-0.53, 1.73, -0.82], "Hf208": [0.74, -1.78, -0.59], "Hf234": [-1.08, -0.39, 1.7], "O229": [-0.35, -2.26, 1.19], "O225": [-2.08, 1.31, 0.92], "O243": [0.1, 2.75], "O184": [-0.2, 0.55, -2.77], "O223": [2.57, 0.72], "O198": [1.46, 2.09, -1.3], "O199": [-0.98, -2.35, -1.59], "O193": [2.16, -0.88, -1.89], "O220": [-2.91, -1.24, 0.42], "O195": [-2.4, 1.56, -1.7], "Hf238": [2.55, 2.08], "O219": [-0.51, 3.39, 0.5], "O228": [2.11, 2.46, 1.38]}}, "r²SCAN": {"bonds_angstrom": {"N311": {"Hf204": 1.99, "Hf208": 2.01, "Hf234": 2.06}}, "largest_move_of_a_host_atom_angstrom": {"within 5 Å": 0.19, "beyond": 0.08}}}, "electrons": {"HSE06": {"those_edges_as_the_layer_of_defects_shifts_them_eV": {"valence": -4.42, "conduction": 1.26}, "peaks_that_it_adds_in_that_gap": [{"eV": -4.08, "state": "filled", "states_on_the_near_atoms": 2.6, "mostly_on": ["N311"]}, {"eV": -3.59, "state": "filled", "states_on_the_near_atoms": 1.8, "mostly_on": ["N311"]}], "bader_electrons_gained_by_the_electrode": -0.36, "bader_charges": {"N311": -1.71, "Hf204": 2.68, "Hf208": 2.7, "Hf234": 2.71}, "their_changes_from_the_clean_stack": {"Hf204": -0.09, "Hf208": -0.07, "Hf234": -0.06}, "spin_on_the_near_atoms_muB": 0.0, "shift_of_the_oxide's_bands_eV_by_distance_from_that_interface": {"4 Å": 0.16, "7 Å": 0.25, "10 Å": 0.28, "13 Å": 0.21, "15 Å": 0.13}}, "LAK": {"those_edges_as_the_layer_of_defects_shifts_them_eV": {"valence": -3.86}, "peaks_that_it_adds_in_that_gap": [{"eV": -3.21, "state": "filled", "states_on_the_near_atoms": 2.5, "mostly_on": ["N311"]}], "bader_electrons_gained_by_the_electrode": -0.38, "bader_charges": {"N311": -1.73, "Hf204": 2.69, "Hf208": 2.71, "Hf234": 2.72}, "their_changes_from_the_clean_stack": {"Hf204": -0.08, "Hf208": -0.07, "Hf234": -0.06}, "spin_on_the_near_atoms_muB": 0.0, "shift_of_the_oxide's_bands_eV_by_distance_from_that_interface": {"4 Å": 0.15, "7 Å": 0.25, "10 Å": 0.29, "13 Å": 0.21, "15 Å": 0.13}}, "r²SCAN": {"those_edges_as_the_layer_of_defects_shifts_them_eV": {"valence": -3.7, "conduction": 0.88}, "peaks_that_it_adds_in_that_gap": [{"eV": -3.14, "state": "filled", "states_on_the_near_atoms": 3.2, "mostly_on": ["N311"]}], "bader_electrons_gained_by_the_electrode": -0.36, "bader_charges": {"N311": -1.68, "Hf204": 2.63, "Hf208": 2.66, "Hf234": 2.67}, "their_changes_from_the_clean_stack": {"Hf204": -0.09, "Hf208": -0.07, "Hf234": -0.06}, "spin_on_the_near_atoms_muB": 0.0, "shift_of_the_oxide's_bands_eV_by_distance_from_that_interface": {"4 Å": 0.15, "7 Å": 0.24, "10 Å": 0.28, "13 Å": 0.2, "15 Å": 0.13}}}, "run_times": ["search of the defect's forms with the learned potential PET-MAD (310 atoms): 236 s on 16 vCPUs (AMD EPYC).", "relaxation with r²SCAN, 5 runs (310 atoms): 148 to 2,228 s each on 32 vCPUs (AMD EPYC, AMD EPYC 9755).", "single point with r²SCAN, 4 runs (310 atoms): 524 to 1,901 s each on 32 vCPUs (AMD EPYC, AMD EPYC 9755, Intel Xeon).", "relaxations with a learned potential, and not DFT (310 atoms): 8 s on one shared H100.", "single point with HSE06, 2 runs (310 atoms): 305 to 309 s each on one H200.", "relaxation with HSE06 (310 atoms): 54 s on one H200.", "relaxation with HSE06 (310 atoms): 97 s on one H100.", "single point with HSE06 (310 atoms): 412 s on one H100.", "single point with LAK, 2 runs (310 atoms): 1,358 to 4,306 s each on 32 vCPUs (AMD EPYC, AMD EPYC 9755)."]}